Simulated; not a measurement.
{"material": "amorphous SiO₂/largely crystalline HfO₂ with an oxide layer of 75% Al and 25% Hg", "family": "dipole layers between amorphous silica and largely crystalline hafnia", "design": {"dopant": "Al", "codopant": "Hg", "share": 25}, "added_cations_1e14_per_cm2": {"Al": 5.44, "Hg": 1.81}, "method": "Learned potentials made this structure. NEP89 quenched the two films, and PET-MAD relaxed them, and then, with every mass set to 25 u, melted the middle of the stack at 5000 K, held it at 3200 K for 4.5 ps, cooled it to 1400 K in 9 ps and then to 100 K, and relaxed it. r²SCAN at 500 eV (PAW, Γ point, dipole correction) then relaxed it for up to 12 steps, towards 0.12 eV/Å. Atoms tagged 0 stayed where the potentials put them, and those tagged 2 moved as one body. The undoped stacks' and crystalline oxides' values were calculated beforehand in the DFT code, with the same PAW files. A threshold shift is the vacuum step of a blank, which is the same stack with a layer of HfO₂, less this stack's.", "check_against_measurements": "This method missed its check: for six elements, differences between mean shifts were 0.32 V off, where 0.25 was allowed and predicting no change gives 0.44. That supports a large change's direction, and not its size. The other quantities are unchecked. Measured with Al alone, in other stacks: +40 mV for each 10¹⁴/cm² (Suarez-Segovia et al., IEEE Electron Device Letters), and +0.12 V for 0.56 nm of its oxide (Zheng et al., IEEE Transactions on Electron Devices, 2022). No measured shift was compared for Hg.", "limits": "There is no silicon channel, gate metal or fixed charge, and the layer was put at the interface by hand. The potentials have no explicit long-range electrostatics. PET-MAD's energies favour large dipoles more than r²SCAN's do, so it probably exaggerates differences between layers. The slab's free faces can set its gap. The melt's height is fixed by an assumed volume for each oxide, which the added thickness mostly repeats.", "note": "This is one small glass. Its step scatters from glass to glass by 0.6 to 1.2 V, depending on the layer, so only the mean of many is a prediction. A state's shares are as the DFT code divides it among the atoms, and another division would give other shares.", "zero_of_the_shifts": "The blank only adds HfO₂ to HfO₂, which should shift nothing, yet its vacuum step lies 0.26 ± 0.05 V from that of the stack with no layer, for an unknown cause. So the zero of these shifts is unsure by about that much, and those from the blank were mostly more negative than the measured ones.", "threshold_shift_of_all_cells_V": {"mean": -0.363, "standard_error": 0.088, "cells": 101, "mean_from_the_stack_with_no_layer": -0.082}, "r2SCAN": {"vacuum_step_hafnia_less_silica_eV": -1.481, "slab_gap_eV": 3.555, "highest_filled_state_shares": {"O": 0.89, "Si": 0.03, "Hf": 0.01, "Al": 0.01, "Hg": 0.06}, "lowest_empty_state_shares": {"O": 0.52, "Si": 0.04, "Hf": 0.07, "Al": 0.02, "Hg": 0.35}, "threshold_shift_V": -0.446, "largest_force_left_eV_per_angstrom": 0.087, "dopants": {"Al": {"effective_coordination_number": 4.06, "oxygen_bond_angstrom": 1.793, "share_of_its_oxygens_on_Si": 0.21, "share_of_its_oxygens_on_Hf": 0.63}, "Hg": {"effective_coordination_number": 2.42, "oxygen_bond_angstrom": 2.064, "share_of_its_oxygens_on_Si": 0.4, "share_of_its_oxygens_on_Hf": 0.4}}, "Si_O_Si_bridges": 45, "oxygens_on_one_Si": 6, "O_O_bonds": 0}, "structure_from_the_learned_potentials": {"cell_angstrom": [10.5, 10.5, 28.0], "elements": "O O O O Si O O Si Si Si O O Si O O O O Si Si O O O O O Si Si O Si O O O O O Si Si Si O Si Si Si Si O O O O O O Si O O O O O O O O O O Si Si Si O O Si O O Si O O O Si O O O O O Hf O O Hf O O O O Hf O O O O O O O Hf O Hf O Hf O O Hf O O Hf Hf Hf Hf O Hf Hf O O Hf O O Hf O O O O O O Hf Hf O Hf O O O O O Hf Hf Hf O O Hf O Hf O O Hf O O O Al O O O O Al Hg Hg O Al O O O O Al O Al Al O", "tags": "1011010000011000100100010110010101111111100011011001010111101110100100012111122221221221111122111222111211122112121221212111211212122222122112221111111111111111111", "positions_angstrom": [[2.527, 7.332, 9.719], [8.428, 9.501, 7.155], [1.189, 2.282, 9.369], [1.444, 7.968, 12.026], [6.46, 1.243, 5.678], [9.366, 8.211, 11.596], [7.334, 5.438, 5.396], [0.918, 10.482, 6.193], [5.293, 10.36, 7.923], [8.407, 6.592, 5.854], [3.147, 2.494, 5.762], [8.177, 4.544, 11.96], [7.812, 8.25, 11.062], [2.041, 4.934, 5.732], [6.105, 4.55, 7.645], [6.341, 0.931, 7.271], [5.21, 10.27, 9.534], [0.314, 2.493, 8.005], [7.405, 8.448, 7.85], [1.745, 10.16, 9.664], [0.814, 1.424, 6.915], [8.409, 8.034, 5.023], [5.873, 8.886, 7.462], [4.862, 5.223, 9.898], [0.693, 5.272, 6.6], [6.295, 0.233, 10.648], [5.578, 1.328, 11.634], [3.574, 0.929, 5.807], [9.287, 2.164, 8.398], [5.021, 2.7, 9.451], [3.861, 0.274, 7.282], [3.175, 1.313, 10.85], [2.281, 0.068, 5.295], [0.443, 9.582, 8.932], [2.872, 7.631, 11.29], [0.076, 7.065, 11.873], [3.922, 3.572, 11.698], [1.036, 6.836, 9.29], [8.889, 1.382, 9.753], [7.199, 5.628, 12.689], [1.648, 1.085, 10.442], [7.872, 6.982, 7.346], [10.147, 10.115, 5.244], [5.003, 0.852, 5.009], [7.043, 9.618, 11.586], [0.007, 8.081, 9.234], [0.218, 3.897, 7.264], [4.426, 2.267, 10.912], [0.813, 0.986, 11.775], [9.927, 5.966, 5.828], [1.153, 6.205, 7.827], [7.162, 6.975, 11.768], [7.592, 0.254, 5.018], [3.949, 8.809, 11.522], [3.555, 4.084, 7.772], [7.367, 0.942, 9.7], [3.416, 6.217, 11.892], [5.692, 5.097, 12.531], [8.957, 3.224, 12.462], [6.264, 4.364, 6.014], [4.478, 5.083, 11.493], [9.749, 0.002, 9.575], [0.352, 6.067, 10.574], [4.898, 4.13, 8.686], [8.943, 2.18, 11.189], [6.743, 2.852, 5.564], [3.355, 4.049, 6.147], [10.267, 6.257, 13.184], [0.94, 9.397, 7.397], [4.732, 4.597, 5.458], [8.635, 9.6, 5.546], [7.594, 8.348, 9.464], [4.659, 9.56, 21.176], [10.327, 1.826, 15.801], [8.161, 0.824, 19.34], [3.38, 2.471, 17.254], [6.974, 2.587, 15.65], [7.428, 0.814, 22.936], [2.13, 9.558, 20.97], [0.888, 2.56, 22.558], [7.428, 7.816, 22.947], [8.214, 6.109, 17.213], [7.428, 4.309, 22.942], [4.985, 4.314, 22.984], [4.522, 0.707, 16.936], [4.984, 7.808, 22.987], [4.664, 2.562, 21.171], [0.852, 7.983, 18.97], [3.338, 7.703, 19.362], [8.573, 7.869, 19.285], [3.202, 4.304, 19.292], [8.611, 4.42, 19.278], [6.133, 2.561, 22.565], [9.906, 9.56, 21.179], [4.506, 4.364, 17.51], [5.992, 4.218, 18.944], [7.444, 2.686, 18.857], [4.986, 0.813, 22.987], [7.379, 6.069, 20.987], [6.132, 9.56, 22.568], [3.128, 9.334, 17.283], [6.069, 7.748, 19.217], [1.861, 9.742, 18.892], [0.883, 6.061, 22.561], [2.013, 2.471, 18.821], [4.599, 7.78, 17.844], [8.314, 3.252, 17.04], [3.545, 7.81, 21.456], [6.128, 6.061, 22.568], [0.505, 9.493, 16.854], [0.816, 0.88, 18.84], [8.792, 7.812, 21.469], [6.29, 0.668, 15.529], [7.378, 9.562, 20.983], [9.78, 7.892, 17.597], [4.662, 6.062, 21.168], [10.24, 4.314, 22.989], [0.16, 6.096, 17.684], [2.181, 7.814, 22.934], [8.301, 9.482, 17.185], [9.908, 6.064, 21.175], [1.831, 6.009, 18.816], [7.256, 9.51, 18.901], [3.404, 0.709, 19.258], [3.548, 4.312, 21.453], [5.558, 9.71, 17.812], [5.446, 3.732, 15.797], [2.135, 2.563, 20.97], [3.731, 10.38, 15.148], [2.181, 4.307, 22.927], [7.081, 5.982, 18.867], [3.55, 0.811, 21.453], [8.796, 4.313, 21.468], [10.241, 0.812, 22.987], [9.911, 2.564, 21.175], [0.886, 9.558, 22.56], [0.709, 3.885, 18.35], [8.798, 0.812, 21.465], [2.181, 0.808, 22.924], [5.642, 6.112, 17.346], [2.052, 9.007, 15.523], [2.132, 6.067, 20.974], [10.239, 7.809, 22.991], [7.383, 2.566, 20.981], [9.707, 4.562, 17.46], [10.428, 3.353, 13.076], [8.768, 10.212, 14.66], [8.222, 2.796, 13.975], [3.2, 6.042, 17.361], [7.715, 6.822, 15.589], [9.849, 10.435, 12.745], [3.954, 9.84, 13.22], [10.2, 4.675, 15.621], [10.05, 3.147, 14.767], [1.622, 7.171, 15.174], [6.591, 8.163, 15.54], [9.419, 7.454, 15.564], [7.526, 5.771, 14.24], [0.11, 6.303, 14.887], [6.056, 1.913, 17.653], [7.365, 9.711, 15.621], [10.231, 0.139, 15.607], [0.976, 10.143, 14.432]]}, "structure_after_r2SCAN": {"cell_angstrom": [10.5, 10.5, 28.0], "elements": "O O O O Si O O Si Si Si O O Si O O O O Si Si O O O O O Si Si O Si O O O O O Si Si Si O Si Si Si Si O O O O O O Si O O O O O O O O O O Si Si Si O O Si O O Si O O O Si O O O O O Hf O O Hf O O O O Hf O O O O O O O Hf O Hf O Hf O O Hf O O Hf Hf Hf Hf O Hf Hf O O Hf O O Hf O O O O O O Hf Hf O Hf O O O O O Hf Hf Hf O O Hf O Hf O O Hf O O O Al O O O O Al Hg Hg O Al O O O O Al O Al Al O", "tags": "1011010000011000100100010110010101111111100011011001010111101110100100012111122221221221111122111222111211122112121221212111211212122222122112221111111111111111111", "positions_angstrom": [[2.579, 7.284, 9.696], [8.428, 9.501, 7.155], [1.225, 2.302, 9.345], [1.491, 7.978, 11.965], [6.46, 1.243, 5.678], [9.388, 8.189, 11.589], [7.334, 5.438, 5.396], [0.918, 10.482, 6.193], [5.293, 10.36, 7.923], [8.407, 6.592, 5.854], [3.147, 2.494, 5.762], [8.259, 4.568, 11.88], [7.839, 8.249, 11.05], [2.041, 4.934, 5.732], [6.105, 4.55, 7.645], [6.341, 0.931, 7.271], [5.232, 10.28, 9.533], [0.314, 2.493, 8.005], [7.405, 8.448, 7.85], [1.787, 10.174, 9.638], [0.814, 1.424, 6.915], [8.409, 8.034, 5.023], [5.873, 8.886, 7.462], [4.86, 5.221, 9.896], [0.693, 5.272, 6.6], [6.324, 0.227, 10.642], [5.614, 1.327, 11.628], [3.574, 0.929, 5.807], [9.287, 2.164, 8.398], [5.05, 2.704, 9.447], [3.861, 0.274, 7.282], [3.222, 1.306, 10.821], [2.281, 0.068, 5.295], [0.478, 9.585, 8.935], [2.924, 7.604, 11.26], [0.122, 7.07, 11.836], [3.948, 3.56, 11.704], [1.074, 6.826, 9.286], [8.914, 1.373, 9.744], [7.257, 5.618, 12.624], [1.697, 1.104, 10.403], [7.872, 6.982, 7.346], [10.147, 10.115, 5.244], [5.003, 0.852, 5.009], [7.063, 9.611, 11.584], [0.065, 8.086, 9.258], [0.218, 3.897, 7.264], [4.462, 2.266, 10.906], [0.851, 1.022, 11.724], [9.927, 5.966, 5.828], [1.153, 6.205, 7.827], [7.167, 6.968, 11.72], [7.592, 0.254, 5.018], [4.017, 8.771, 11.444], [3.555, 4.084, 7.772], [7.397, 0.933, 9.703], [3.465, 6.21, 11.914], [5.759, 5.052, 12.494], [9.075, 3.27, 12.386], [6.264, 4.364, 6.014], [4.511, 5.068, 11.494], [9.778, -0.001, 9.568], [0.384, 6.051, 10.555], [4.898, 4.13, 8.686], [8.997, 2.191, 11.157], [6.743, 2.852, 5.564], [3.355, 4.049, 6.147], [10.363, 6.251, 13.145], [0.94, 9.397, 7.397], [4.732, 4.597, 5.458], [8.635, 9.6, 5.546], [7.622, 8.364, 9.456], [4.829, 9.581, 21.045], [10.562, 1.858, 15.663], [8.343, 0.838, 19.215], [3.559, 2.491, 17.135], [7.132, 2.595, 15.553], [7.598, 0.835, 22.805], [2.3, 9.579, 20.839], [1.058, 2.582, 22.427], [7.597, 7.837, 22.816], [8.368, 6.12, 17.088], [7.597, 4.33, 22.811], [5.154, 4.335, 22.853], [4.684, 0.725, 16.81], [5.154, 7.829, 22.856], [4.833, 2.584, 21.04], [1.024, 8.012, 18.841], [3.503, 7.73, 19.237], [8.737, 7.898, 19.159], [3.389, 4.324, 19.166], [8.79, 4.447, 19.14], [6.303, 2.582, 22.434], [10.076, 9.581, 21.048], [4.666, 4.398, 17.382], [6.172, 4.227, 18.796], [7.626, 2.696, 18.725], [5.156, 0.834, 22.856], [7.549, 6.09, 20.856], [6.301, 9.581, 22.437], [3.298, 9.354, 17.164], [6.234, 7.774, 19.089], [2.032, 9.771, 18.765], [1.052, 6.082, 22.43], [2.19, 2.501, 18.696], [4.767, 7.814, 17.729], [8.502, 3.254, 16.919], [3.715, 7.832, 21.324], [6.297, 6.083, 22.437], [0.677, 9.534, 16.747], [0.997, 0.918, 18.71], [8.962, 7.833, 21.338], [6.429, 0.682, 15.402], [7.547, 9.583, 20.852], [9.952, 7.931, 17.487], [4.832, 6.084, 21.037], [10.41, 4.336, 22.858], [0.314, 6.127, 17.575], [2.351, 7.835, 22.803], [8.457, 9.506, 17.066], [10.078, 6.085, 21.044], [1.993, 6.028, 18.688], [7.419, 9.535, 18.779], [3.577, 0.736, 19.13], [3.718, 4.333, 21.322], [5.725, 9.735, 17.69], [5.623, 3.74, 15.695], [2.304, 2.584, 20.839], [3.882, 10.39, 15.03], [2.351, 4.329, 22.796], [7.24, 6.002, 18.738], [3.72, 0.832, 21.322], [8.966, 4.334, 21.336], [10.411, 0.833, 22.856], [10.08, 2.586, 21.044], [1.056, 9.579, 22.429], [0.891, 3.932, 18.254], [8.968, 0.833, 21.334], [2.351, 0.83, 22.793], [5.797, 6.14, 17.232], [2.214, 9.021, 15.401], [2.302, 6.088, 20.843], [10.409, 7.83, 22.86], [7.553, 2.588, 20.85], [9.869, 4.588, 17.365], [10.558, 3.419, 12.962], [8.927, 10.261, 14.593], [8.384, 2.821, 13.897], [3.345, 6.054, 17.234], [7.882, 6.847, 15.476], [9.919, 10.493, 12.705], [4.109, 9.803, 13.128], [10.38, 4.697, 15.535], [10.234, 3.185, 14.658], [1.8, 7.18, 15.077], [6.764, 8.189, 15.413], [9.584, 7.48, 15.46], [7.626, 5.768, 14.164], [0.282, 6.322, 14.817], [6.25, 1.899, 17.536], [7.51, 9.741, 15.516], [10.418, 0.174, 15.51], [1.122, 10.126, 14.317]]}, "run_times": ["melt and quench of 2 cells with the learned potential PET-MAD, 64 runs (163 atoms): 2,232 to 5,127 s each on 4 vCPUs (AMD EPYC, Intel Xeon).", "r²SCAN relaxation, 123 runs (163 atoms): 96 to 1,731 s each on 16 vCPUs (AMD EPYC, Intel Xeon).", "HSE06 single point, 3 runs (163 atoms): 412 to 767 s each on 16 vCPUs (AMD EPYC, Intel Xeon)."]}